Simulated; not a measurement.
{"formula": "CeO2", "space_group": "Fm-3m", "property": "relaxed structure and ground state", "method": {"name": "r²SCAN+rVV10", "program": "dft", "in_general": "The crystal is relaxed with density functional theory in a plane-wave PAW code, using r²SCAN+rVV10, with spin. That is r²SCAN, a meta-GGA functional, with the nonlocal rVV10 term for dispersion forces. DFT starts from a learned potential's guess (PET-MAD or PET-OMat) where that lies near the starting structure, and from the starting structure too where the guess goes far. A few collinear magnetic orders are tried wherever a moment survives, and the relaxation keeps the starting symmetry unless such an order lowers it. All this is at 0 K, for perfectly ordered crystals, without zero-point energy, spin–orbit coupling or a Hubbard U."}, "structure": {"cell": {"a": 5.422}, "sites": [["Ce", "4a", 0, 0, 0], ["O", "8c", 0.25, 0.25, 0.25]], "relaxed_in": "r²SCAN+rVV10", "starting_structure": "a measured one from the Crystallography Open Database", "before_relaxation": {"space_group": "Fm-3m", "cell": {"a": 5.41}, "sites": [["Ce", "4a", 0, 0, 0], ["O", "8c", 0.25, 0.25, 0.25]]}}, "values": {"volume_Å3_per_atom": 13.29, "density_g_per_cm3": 7.17, "formation_energy_eV_per_atom": -3.771, "cohesive_energy_eV_per_atom": 7.12, "band_gap_eV": 2.22, "least_direct_gap_eV": 2.33, "magnetic_order": "none"}, "measured": ["Measured at 295 K: a = 5.410 Å (Artini et al., Inorganic Chemistry, 2015; COD 4343161). The relaxed volume is 0.7% larger."], "notes_on_the_results": {"notes": ["Relaxed CeO₂: space group Fm-3m, 3 atoms in the primitive cell, 13.29 Å³ per atom, 7.17 g/cm³", "Neighbours: Ce has 8 O at 2.35 Å [CeO₈ cube]. O has 4 Ce at 2.35 Å. The shortest Ce–Ce distance is 3.83 Å.", "Formation energy: −3.771 eV per atom, from fcc Ce (space group Fm-3m) and O₂ molecules.", "Cohesive energy: 7.12 eV per atom, from free atoms. The elements' own are Ce 4.35, O 2.85. These all leave out spin–orbit coupling, which usually lowers a free atom's energy more than a bound one's, and so would probably lower the crystal's cohesive energy.", "Magnetism: no moments survive from a start with parallel spins.", "Band gap (r²SCAN+rVV10): 2.22 eV, indirect, from a point near k = (0.53, 0.53, 0) to L. The least direct gap is 2.33 eV, at a point near k = (0.56, 0.56, 0). Here k is in the reciprocal axes of the conventional cell."]}, "run_times": {"this_calculation": ["r²SCAN+rVV10 single point, 2 runs (3 atoms): 4 s (1,024 k-points) and 13 s (6×6×6 k-mesh, spin-polarised) on 4 vCPUs (Intel Xeon).", "r²SCAN+rVV10 relaxation (3 atoms, 6×6×6 k-mesh, 4 steps): 12 s on 4 vCPUs (Intel Xeon).", "r²SCAN+rVV10 single point with band energies, 2 runs (3 atoms, 6×6×6 k-mesh): 2 s (bands at 69 k-points) and 9 s (bands at 22 k-points) on 4 vCPUs (Intel Xeon).", "Together these used 2.7 vCPU-minutes."]}}